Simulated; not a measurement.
{"title": "Selective deposition: Hf(NMe₂)₄ [tetrakis(dimethylamido)hafnium] on a layer of the inhibitor BuCHCH₂ [1-hexene] on bare Ru(0001)", "layer": {"each_molecule_binds_by": "BuCHCH₂ → C₆H₁₁* + ½ H₂", "molecules_in_the_full_cell": 7, "molecules_per_nm2": 4.4, "note": "The layer is taken as given here, whether or not it would form and last at a process's temperature."}, "notation": "A star marks what is bound to the surface, and an inhibitor's group is written as its formula in square brackets.", "series": [{"series": "Selective deposition: Hf(NMe₂)₄ [tetrakis(dimethylamido)hafnium] on a layer of BuCHCH₂ [1-hexene] on each surface", "what_changes": "the surface"}, {"series": "Selective deposition: each precursor on a layer of BuCHCH₂ [1-hexene] on bare Ru(0001)", "what_changes": "the precursor"}, {"series": "Selective deposition: Hf(NMe₂)₄ [tetrakis(dimethylamido)hafnium] on a layer of each inhibitor on bare Ru(0001)", "what_changes": "the inhibitor"}], "method": {"slab": "The slab was cut from the bulk crystal, with 4 atomic layers. The lowest 2 are held at the bulk's places. Its pattern was then repeated in a wider cell. Learned potentials proposed the layer's packing. For this record DFT relaxed all but the 50 held atoms of the slab's 219 (Ru₁₀₀C₄₂H₇₇), in a periodic cell of 13.49 by 13.49 Å at 120° (1.57 nm²) that is 32.5 Å high. Those atoms and that height are the full layer's.", "dft": "Plane-wave PAW DFT, with a cutoff of 510 eV (around which the plane waves fade out), a 2×2 mesh of k-points shifted from Γ by 0.5 and 0.5 of a step, Gaussian smearing of 0.2 eV and a dipole correction. Each gas is one molecule in a box, at the same cutoff. Structures were converged on r²SCAN+rVV10's own forces, to 0.05 eV/Å, or at worst 0.1, unless a doubt says otherwise, by our optimiser, in which a learned potential only chooses the next point. Each energy is then a single point with a search for lower electronic states, magnetic ones included. The values in optB88-vdW and rev-vdW-DF2 are such single points on r²SCAN+rVV10's structures, and not those methods' own minima or saddles.", "search": "The structures were proposed by the potential PET-MAD (PET-MAD-S 1.6, learned from r²SCAN without spin), with D3(BJ) added. For binding, the whole precursor was dropped on the layer from up to 40 starts, and the lowest were briefly annealed with the layer. A reaction's own start counts as bound too, unless the potential's way in to it has a hump that would hinder it. A lower start behind such a hump is noted, or listed as a reaction if it binds by over 1.8 eV. Each search's energies count from the lowest, in DFT, of a few forms of the layer alone, among them any lower one that it had itself made. These reactions were searched, unless a note says otherwise: the sort that is fastest on the clean face and up to two others, at the roomiest places that the layer leaves, and the likeliest of a few sorts of attack on the inhibitor. For each, the precursor was lowered into the layer from up to 40 starts, held with its bonds half made, and annealed. The lowest structures were climbed to saddles, or scanned along those bonds. Where the top was low, the precursor was also drawn back out by stages, to look for a higher point on its way in. DFT then converged the best path's top and its products, but didn't follow the path between them. A saddle has a negative curvature in DFT along the reacting bonds, and may have soft unstable motions besides. Where none was reached, the top is a structure that springs held, without the springs' energy, which can lie above or below the true saddle. Where the way in has a top too, the values are for the one whose free energy at 500 K is estimated to be higher, and each rate takes whichever is higher by its own method and temperature. A second learned potential also annealed some of the best structures, and its structure is used where DFT found that clearly lower. A lower pose or path, or another reaction altogether, may exist.", "states": "All of these are r²SCAN+rVV10's, unless a key names another method. An atom's number is its place in the cell, and a bonded neighbour is any atom within about 1.3 times the sum of the covalent radii, which at a saddle can be a mere contact. Energies count from the surface before the step, with any arriving gas far away. The dipole is the whole cell's, and is positive where its positive end is on top. The room above a site is the mean distance to the inhibitors' nearest heavy atom from points 1.5, 3 and 4.5 Å above it, each counted up to 6 Å. Positions are those of the precursor and the atoms that hold it, with the vacuum along +z.", "rates": "Rates are by transition-state theory, from each named method's energies on r²SCAN+rVV10's structures, with a value for each temperature. The spread is the range of the methods' logarithms. rev-vdW-DF2 and optB88-vdW are close kin, so their agreement shows little. Gases are ideal, with their translation, rigid rotation, symmetry number and spin. Estimated vibrations come from a rule of ours, which turns a gas's rigid motions into soft vibrations and is fitted to calculated ones, so their prefactors are only typical ones. On 919 calculated states, most of them outside that fit, it misses the free energy's thermal part by 12% on average (about 13-fold in a rate at 280 °C), and by far more with bulky ligands, so it's shifted to match a like calculated state where there is one. For a bulky precursor that is bonded or reacting on an insulator's layer, that shift instead comes from fits of ours to how tightly its structure is held, made on about 4,000 calculated states. With each face left out in turn, they miss those states' thermal part by 5% on average (about threefold in a rate at 250 °C). They're less sure in the most crowded states, and at a top that is no saddle. On a conductor's layer the same fits are used, and are less sure, since they were made on insulators. They're corrected there by half of their mean miss on the clean face, for that precursor or else for others. Every site is taken to cover 0.2 nm², to match the calculated one, to ignore its neighbours and to trap each molecule that strikes it while it's empty. Desorption follows from that by detailed balance. “At once” marks a constant over kT/h, about 10¹³ s⁻¹, where this theory fails and no spread is given. A reaction's rate is how fast an unreacted site is converted for good, if that were its only reaction. A product can fall back until its by-product leaves, or until a further step uses it up, which is assumed to take a second. Only the time that a site spends unreacted is counted, so a rate can exceed that step's. An H atom that splits off an arriving molecule on a metal is assumed not to return. The rate includes the wait for a molecule, so it can't exceed the collisions, and methods that all reach that limit may still differ on the barrier. Tunnelling, other conformers and a weakly bound molecule's free gliding are left out, so the spread isn't the whole error. These are single steps on an ideal face, and not rates of growth."}, "known_errors": ["This method's transition states missed our check against measurements: r²SCAN+rVV10 put 18 of 19, mostly of small molecules on silicon and metals, lower against the gas than experiments do, and was off by 0.38 eV on average (76% of their mean size, or 3.7 decades in a rate at 250 °C), and rev-vdW-DF2 by 0.30 eV (59%). A second check judged r²SCAN+rVV10's mean errors by pass marks that we fixed beforehand. Its measurements are mostly of small molecules, and its desorptions mostly of weakly bound ones, near 200 K. The 55 free-energy barriers to desorption from metals were 22% off, mostly too high, which passes, but is no better than guessing one value for all (rev-vdW-DF2 was 30% off, mostly too low, and misses). Without Au and Ag r²SCAN+rVV10's error is 32%, which would miss. The 31 on bare oxides and graphite were 18% off, which passes (rev-vdW-DF2 was 29% off, and misses). The 20 prefactors of desorption were 1.5 decades off, mostly too high, which only just passes, but is no better than guessing one value for all. The 16 free-energy barriers to a first reaction on metals were 26% off, mostly too low, which misses (rev-vdW-DF2 was 26% off, mostly too low, and misses). The 14 free-energy barriers to a layer's decomposition on metals were 51% off, mostly too high, which misses, and is no better than guessing one value for all (rev-vdW-DF2 was 50% off, and misses). The worst was four times too high, in a perfect layer that left its fragments no free site, and 3 more layers gave no value. The 10 chances that a precursor reacts at a collision were 4.2 decades off, too high in 8, which misses, and is no better than guessing one value for all (rev-vdW-DF2 was 4.0 decades off, too high in 8, and misses). About half of those references are our estimates from the dose that saturates a face, whereas the calculation is for its best site. The 12 chances that H₂ or CH₄ reacts at a collision with a metal were 1.6 decades off, too high in 12, which passes (rev-vdW-DF2 was 1.0 decades off, too high in 10, and passes). The 43 full layers' densities were 27% off, which misses. On metals the outcome was right for 42 of 43 molecules that react on heating, and 18 of 27 that leave whole, which misses. Another 5 of its slowest cases hadn't ended. No rate was checked for a precursor of Mo, Ru or Hf, on a native oxide, or for any precursor on a layer.", "The layer is one packing in a small periodic cell, on an ideal slab, and a missing molecule repeats in every cell. A real layer has a range of gaps, and boundaries and dirt, and can spread aside to make room. A co-reactant can also change it, as by hydrolysing a silane's remaining ligands. So these numbers don't say whether a real film grows. No barrier in a layer has been checked against a measurement.", "Forty cases on layers were searched again, from another seed and with twice the effort. In r²SCAN+rVV10, 76 bound states moved by 0.06 eV on average (5% of the binding), and three were lower by 0.2 to 0.9 eV. 126 reactions' tops moved by 0.15 eV (13% of their mean distance from the gas's level): 12 were lower by 0.2 to 1.3 eV, and 14 higher by 0.2 to 1.0. So the fastest rate at 250 °C moved over a hundredfold on 17 of 75 faces. Both searches share their potentials and their rules for sites, and can miss the same path.", "Outside the rates, energies are electronic ones, extrapolated to no smearing, with no zero-point, thermal or entropy terms and no spin–orbit coupling. They hold for this slab and coverage, and the slab's size wasn't varied for this case.", "These are calculated steps on ideal slabs, and no forecast of whether or where a film grows, even where the methods agree. A rule that we built on such steps called 22 of 50 published cases of selective deposition rightly (44%), where always saying “no selectivity” gets 25."], "on_the_full_layer": {"the_layer_alone": {"room_above_the_roomiest_site_Å": 2.7, "work_function_eV": 3.59, "dipole_e_Å": 1.34}, "binding": {"value": {"quantity": "adsorption energy of the whole precursor, which is negative where it binds", "eV": {"r²SCAN+rVV10": -0.73, "optB88-vdW": -0.96, "rev-vdW-DF2": -0.58}, "agreement": "The slab's 3 methods with dispersion agree on the sign, and span 0.38 eV, or 52% of r²SCAN+rVV10's value."}, "held_by": "no bond or hydrogen bond, going by distances", "shortest_distances_Å": {"its H to an inhibitor's H": 2.16}, "height_of_its_Hf_above_the_undisturbed_layer's_highest_heavy_atom_Å": 1.6, "bader_charge_of_the_bound_molecule_e": 0.02}, "reactions": [{"sort": "scission of one of its C–H bonds", "equation": "Hf(NMe₂)₄ → C₈H₂₃HfN₄* + H*, by C–H scission", "outcome": "DFT converged a saddle, which in the learned potential leads from the whole precursor to the products.", "doubts": ["Some of these results are doubtful; see the notes after them."], "values": [{"quantity": "energy of the saddle, from the layer and the gas apart", "eV": {"r²SCAN+rVV10": 1.69, "optB88-vdW": 1.82, "rev-vdW-DF2": 2.21}, "agreement": "The slab's 3 methods with dispersion agree on the sign, and span 0.52 eV, or 31% of r²SCAN+rVV10's value."}, {"quantity": "barrier, from the bound precursor to the saddle", "eV": {"r²SCAN+rVV10": 2.42, "optB88-vdW": 2.78, "rev-vdW-DF2": 2.79}, "agreement": "The slab's 3 methods with dispersion span 0.37 eV, or 15% of r²SCAN+rVV10's value."}, {"quantity": "that top less the same reaction's on the clean face, each from its own reactants apart, in its own cell and at its own best site, which needn't be the same one", "eV": {"r²SCAN+rVV10": 5.27, "optB88-vdW": 4.55, "rev-vdW-DF2": 5.04}, "agreement": "The slab's 3 methods with dispersion agree on the sign, and span 0.72 eV, or 14% of r²SCAN+rVV10's value."}, {"quantity": "reaction energy with all the products on the surface, from the layer and the gas apart", "eV": {"r²SCAN+rVV10": 0.89, "optB88-vdW": 1.19, "rev-vdW-DF2": 1.52}, "agreement": "The slab's 3 methods with dispersion agree on the sign, and span 0.63 eV, or 71% of r²SCAN+rVV10's value."}], "states": [{"state": "the reaction's top", "energy_eV": 1.69, "lengths_Å": {"C221–H224": 1.58, "H224–Ru77": 2.75, "C221–Ru81": 2.34}, "height_of_its_Hf_above_the_undisturbed_layer's_highest_heavy_atom_Å": -1.9, "bonded_neighbours_Å": {"Ru77": "9 Ru at 2.56 to 2.75", "Ru81": "H224 1.64, C221 2.34, 9 Ru at 2.64 to 2.73", "C221": "H226 1.09, H225 1.16, N222 1.42, Ru81 2.34", "H224": "Ru81 1.64"}, "bader_charges_e": {"Ru77": 0.01, "Ru81": 0.05, "C221": 0.25, "H224": -0.02}, "work_function_eV": 3.2, "dipole_e_Å": 1.67}, {"state": "the products on the surface", "energy_eV": 0.89, "lengths_Å": {"C221–H224": 3.03, "H224–Ru77": 3.3, "C221–Ru81": 2.19}, "height_of_its_Hf_above_the_undisturbed_layer's_highest_heavy_atom_Å": -2.2, "bonded_neighbours_Å": {"Ru77": "9 Ru at 2.55 to 2.73", "Ru81": "H224 1.79, C221 2.19, 9 Ru at 2.60 to 2.79", "C221": "H226 1.16, H225 1.21, N222 1.42, Ru81 2.19, Ru86 2.39, Ru82 2.39", "H224": "Ru81 1.79, Ru85 1.90, Ru76 1.90"}, "bader_charges_e": {"Ru77": 0.0, "Ru81": 0.17, "C221": 0.13, "H224": -0.27}, "work_function_eV": 3.28, "dipole_e_Å": 1.6}], "positions_Å": {"the reaction's top": "Ru77 9.42 0.73 12.30; Ru81 10.76 3.11 12.42; Ru82 8.11 3.16 12.30; Hf220 9.58 2.79 17.71; C221 9.79 3.20 14.54; N222 9.65 2.31 15.64; C223 9.17 1.02 15.24; H224 10.96 2.37 13.87; H225 8.73 3.41 14.11; H226 10.16 4.17 14.86; H227 8.16 1.06 14.80; H228 9.15 0.32 16.08; H229 9.84 0.55 14.48; C230 11.65 2.44 19.99; N231 11.40 2.59 18.57; C232 12.64 2.70 17.84; H233 10.72 2.33 20.55; H234 12.28 1.55 20.19; H235 12.20 3.30 20.40; H236 12.46 2.76 16.77; H237 13.28 1.83 18.04; H238 13.21 3.59 18.14; C239 8.19 5.41 17.20; N240 8.82 4.59 18.21; C241 8.73 5.17 19.53; H242 7.10 5.45 17.33; H243 8.38 5.02 16.19; H244 8.57 6.44 17.22; H245 7.70 5.17 19.91; H246 9.34 4.61 20.25; H247 9.08 6.21 19.54; C248 8.00 1.86 20.25; N249 8.62 1.53 18.98; C250 8.94 0.13 18.91; H251 7.19 1.17 20.49; H252 8.72 1.80 21.08; H253 7.58 2.87 20.23; H254 9.50 -0.22 19.79; H255 8.03 -0.49 18.83; H256 9.56 -0.09 18.04"}, "notes_on_the_results": {"doubts": ["The search moved inhibitors by up to 3.0 Å across the face, and the energies include that. No barrier to those moves was calculated, so the layer may block more than this shows."]}}, {"sort": "scission of its Hf–NMe₂ bond", "equation": "Hf(NMe₂)₄ → Hf(NMe₂)₃* + NMe₂*"}], "not_searched": ["No attack on the inhibitor was searched, since none of the usual sorts suits it and this precursor."], "rates": {"celsius": [150, 250, 350], "gas_pressure_Pa": 10, "log10_collisions_with_a_site_per_second": [4.1, 4.1, 4.0], "the_whole_molecule": {"vibrations": "estimated", "entropy_of_adsorption_J_per_mol_K_at_250_C_and_1_bar": -215, "desorption": {"log10_rate_constant_per_second": {"r²SCAN+rVV10": [11.7, "at once", "at once"], "rev-vdW-DF2": ["at once", "at once", "at once"], "optB88-vdW": [9.0, 10.9, 12.2]}}, "log10_share_of_sites_taken_if_it_did_not_react": {"r²SCAN+rVV10": [-7.6, -9.1, -10.0], "rev-vdW-DF2": [-9.4, -10.5, -11.3], "optB88-vdW": [-4.9, -6.9, -8.2], "spread": [4.5, 3.6, 3.1]}}, "reactions": [{"equation": "Hf(NMe₂)₄ → C₈H₂₃HfN₄* + H*, by C–H scission", "note": "By r²SCAN+rVV10 at 150 °C its H could return within a second, so its rate holds only if that H is carried off.", "vibrations": "estimated", "over_its_transition_state_from_the_bound_molecule": {"log10_prefactor_per_second_at_250_C": 8.4, "arrhenius_activation_energy_eV_at_250_C": {"r²SCAN+rVV10": 2.12, "rev-vdW-DF2": 2.48, "optB88-vdW": 2.48}, "log10_rate_constant_per_second": {"r²SCAN+rVV10": [-16.9, -12.1, -8.8], "rev-vdW-DF2": [-21.2, -15.6, -11.7], "optB88-vdW": [-21.2, -15.5, -11.7], "spread": [4.3, 3.5, 2.9]}}, "log10_reverse_rate_constant_per_second": {"r²SCAN+rVV10": [3.5, 5.3, 6.6], "rev-vdW-DF2": [4.8, 6.4, 7.5], "optB88-vdW": [5.4, 6.9, 7.9], "spread": [1.9, 1.6, 1.3]}, "log10_chance_that_a_colliding_molecule_reacts_before_it_leaves": {"r²SCAN+rVV10": [-28.6, -25.2, -22.9], "rev-vdW-DF2": [-34.7, -30.2, -27.0], "optB88-vdW": [-30.2, -26.5, -23.9], "spread": [6.1, 5.0, 4.1]}, "log10_rate_per_site_per_second_if_it_were_the_only_reaction": {"r²SCAN+rVV10": [-24.5, -21.1, -18.8], "rev-vdW-DF2": [-30.6, -26.1, -23.0], "optB88-vdW": [-26.0, -22.4, -19.9], "spread": [6.1, 5.0, 4.2]}}, {"equation": "Hf(NMe₂)₄ → Hf(NMe₂)₃* + NMe₂*"}]}}, "on_the_layer_with_one_molecule_missing": {"the_layer_alone": {"room_above_the_roomiest_site_Å": 3.2, "work_function_eV": 3.69, "dipole_e_Å": 1.26}, "binding": {"value": {"quantity": "adsorption energy of the whole precursor, which is negative where it binds", "eV": {"r²SCAN+rVV10": -1.06, "optB88-vdW": -1.36, "rev-vdW-DF2": -0.86}, "agreement": "The slab's 3 methods with dispersion agree on the sign, and span 0.50 eV, or 47% of r²SCAN+rVV10's value."}, "held_by": "no bond or hydrogen bond, going by distances", "shortest_distances_Å": {"its H to an inhibitor's H": 2.13}, "height_of_its_Hf_above_the_undisturbed_layer's_highest_heavy_atom_Å": -0.4, "bader_charge_of_the_bound_molecule_e": 0.0}, "reactions": [{"sort": "scission of one of its C–H bonds", "equation": "Hf(NMe₂)₄ → C₈H₂₃HfN₄* + H*, by C–H scission", "outcome": "DFT converged a saddle, which in the learned potential leads from the whole precursor to the products. On the way in between the inhibitors, the potential found no hump that lay above both its own top of the reaction and a level 1.1 eV under the gas.", "values": [{"quantity": "energy of the saddle, from the layer and the gas apart", "eV": {"r²SCAN+rVV10": 0.12, "optB88-vdW": 0.1, "rev-vdW-DF2": 0.48}, "agreement": "The slab's 3 methods with dispersion agree on the sign, and span 0.38 eV, or 317% of r²SCAN+rVV10's value."}, {"quantity": "barrier, from the bound precursor to the saddle", "eV": {"r²SCAN+rVV10": 1.18, "optB88-vdW": 1.45, "rev-vdW-DF2": 1.34}, "agreement": "The slab's 3 methods with dispersion span 0.27 eV, or 23% of r²SCAN+rVV10's value."}, {"quantity": "that top less the same reaction's on the clean face, each from its own reactants apart, in its own cell and at its own best site, which needn't be the same one", "eV": {"r²SCAN+rVV10": 3.69, "optB88-vdW": 2.82, "rev-vdW-DF2": 3.31}, "agreement": "The slab's 3 methods with dispersion agree on the sign, and span 0.87 eV, or 24% of r²SCAN+rVV10's value."}, {"quantity": "reaction energy with all the products on the surface, from the layer and the gas apart", "eV": {"r²SCAN+rVV10": -0.53, "optB88-vdW": -0.49, "rev-vdW-DF2": -0.09}, "agreement": "The slab's 3 methods with dispersion agree on the sign, and span 0.44 eV, or 83% of r²SCAN+rVV10's value."}], "states": [{"state": "the reaction's top", "energy_eV": 0.12, "lengths_Å": {"C204–H207": 1.62, "H207–Ru96": 1.72, "C204–Ru96": 2.36}, "height_of_its_Hf_above_the_undisturbed_layer's_highest_heavy_atom_Å": -1.9, "bonded_neighbours_Å": {"Ru96": "H207 1.72, C204 2.36, 9 Ru at 2.61 to 2.76", "C204": "H209 1.09, H208 1.10, N205 1.42, Ru96 2.36", "H207": "Ru96 1.72"}, "bader_charges_e": {"Ru96": 0.07, "C204": 0.22, "H207": -0.04}, "work_function_eV": 3.27, "dipole_e_Å": 1.61}, {"state": "the products on the surface", "energy_eV": -0.53, "lengths_Å": {"C204–H207": 3.78, "H207–Ru96": 1.87, "C204–Ru96": 3.08}, "height_of_its_Hf_above_the_undisturbed_layer's_highest_heavy_atom_Å": -2.1, "bonded_neighbours_Å": {"Ru96": "H207 1.87, 9 Ru at 2.57 to 2.78", "C204": "H209 1.10, H208 1.10, N205 1.43, Ru92 2.22", "H207": "Ru100 1.84, Ru80 1.86, Ru96 1.87"}, "bader_charges_e": {"Ru96": 0.06, "C204": 0.15, "H207": -0.25}, "work_function_eV": 3.35, "dipole_e_Å": 1.55}], "positions_Å": {"the reaction's top": "Ru96 6.72 10.12 12.37; Hf203 6.62 8.96 17.64; C204 6.61 10.09 14.73; N205 6.80 8.95 15.56; C206 6.50 7.71 14.95; H207 7.84 10.23 13.68; H208 5.56 10.24 14.45; H209 6.98 11.00 15.21; H210 5.52 7.73 14.39; H211 6.41 6.89 15.66; H212 7.29 7.38 14.21; C213 8.56 7.97 19.89; N214 7.81 7.69 18.68; C215 7.80 6.27 18.41; H216 9.63 7.73 19.77; H217 8.47 9.02 20.16; H218 8.18 7.36 20.73; H219 8.81 5.86 18.30; H220 7.26 6.04 17.48; H221 7.31 5.71 19.22; C222 7.10 12.00 18.30; N223 6.63 10.70 18.69; C224 6.06 10.70 20.02; H225 7.53 11.98 17.29; H226 7.88 12.37 18.98; H227 6.30 12.75 18.29; H228 5.72 9.70 20.30; H229 6.80 11.02 20.77; H230 5.20 11.38 20.10; C231 3.88 8.00 16.83; N232 4.85 8.00 17.91; C233 4.50 7.05 18.95; H234 4.09 8.81 16.12; H235 3.88 7.06 16.26; H236 2.86 8.15 17.20; H237 5.23 7.07 19.76; H238 3.51 7.28 19.37; H239 4.45 6.02 18.56"}}, {"sort": "scission of its Hf–NMe₂ bond", "equation": "Hf(NMe₂)₄ → Hf(NMe₂)₃* + NMe₂*"}], "not_searched": ["No attack on the inhibitor was searched, since none of the usual sorts suits it and this precursor."], "rates": {"celsius": [150, 250, 350], "gas_pressure_Pa": 10, "log10_collisions_with_a_site_per_second": [4.1, 4.1, 4.0], "the_whole_molecule": {"vibrations": "estimated", "entropy_of_adsorption_J_per_mol_K_at_250_C_and_1_bar": -215, "desorption": {"log10_prefactor_per_second_at_250_C": 19.1, "arrhenius_activation_energy_eV_at_250_C": {"r²SCAN+rVV10": 0.95, "rev-vdW-DF2": 0.75, "optB88-vdW": 1.24}, "log10_rate_constant_per_second": {"r²SCAN+rVV10": [7.8, 10.0, 11.4], "rev-vdW-DF2": [10.1, 11.9, 13.0], "optB88-vdW": [4.3, 7.1, 9.0], "spread": [5.8, 4.8, 4.0]}}, "log10_share_of_sites_taken_if_it_did_not_react": {"r²SCAN+rVV10": [-3.7, -5.9, -7.4], "rev-vdW-DF2": [-6.0, -7.8, -9.0], "optB88-vdW": [-0.4, -3.0, -5.0], "spread": [5.6, 4.8, 4.0]}}, "reactions": [{"equation": "Hf(NMe₂)₄ → C₈H₂₃HfN₄* + H*, by C–H scission", "note": "By r²SCAN+rVV10 at 150 °C its H could return within a second, so its rate holds only if that H is carried off.", "vibrations": "estimated", "over_its_transition_state_from_the_bound_molecule": {"log10_prefactor_per_second_at_250_C": 9.9, "arrhenius_activation_energy_eV_at_250_C": {"r²SCAN+rVV10": 0.97, "rev-vdW-DF2": 1.14, "optB88-vdW": 1.25}, "log10_rate_constant_per_second": {"r²SCAN+rVV10": [-1.7, 0.5, 2.0], "rev-vdW-DF2": [-3.7, -1.1, 0.7], "optB88-vdW": [-5.0, -2.2, -0.2], "spread": [3.3, 2.7, 2.2]}}, "log10_reverse_rate_constant_per_second": {"r²SCAN+rVV10": [5.0, 6.6, 7.6], "rev-vdW-DF2": [6.0, 7.4, 8.3], "optB88-vdW": [5.8, 7.2, 8.2], "spread": [1.0, 0.8, 0.7]}, "log10_chance_that_a_colliding_molecule_reacts_before_it_leaves": {"r²SCAN+rVV10": [-9.5, -9.5, -9.4], "rev-vdW-DF2": [-13.8, -12.9, -12.3], "optB88-vdW": [-9.3, -9.3, -9.3], "spread": [4.5, 3.6, 3.0]}, "log10_rate_per_site_per_second_if_it_were_the_only_reaction": {"r²SCAN+rVV10": [-5.3, -5.4, -5.4], "rev-vdW-DF2": [-9.7, -8.9, -8.3], "optB88-vdW": [-5.4, -5.2, -5.2], "spread": [4.4, 3.7, 3.1]}}, {"equation": "Hf(NMe₂)₄ → Hf(NMe₂)₃* + NMe₂*"}]}}, "run_times": ["annealing of the layer with the learned potential PET-MAD and D3(BJ), 2 runs (202 to 219 atoms): 608 to 1,012 s each on 16 vCPUs (AMD EPYC, Intel Xeon).", "search for the precursor's poses on the layer with the learned potential PET-MAD and D3(BJ), 2 runs (239 to 256 atoms): 930 to 2,233 s each on 16 vCPUs (AMD EPYC, Intel Xeon).", "search for the precursor's reaction in the layer with the learned potential PET-MAD and D3(BJ), 4 runs (239 to 256 atoms): 3,662 to 8,240 s each on 16 vCPUs (AMD EPYC, Intel Xeon).", "r²SCAN+rVV10 relaxation of a molecule in the DFT code, with the learned potential PET-MAD choosing the steps (37 atoms): 169 s on 16 vCPUs (AMD EPYC).", "r²SCAN+rVV10 single point of a molecule in the DFT code, with a search for lower electronic states (37 atoms): 47 s on 16 vCPUs (AMD EPYC).", "r²SCAN+rVV10 relaxation, with the learned potential PET-MAD choosing the steps, 15 runs (202 to 256 atoms): 149 to 3,426 s each on 16 vCPUs (AMD EPYC, Intel Xeon).", "anneals by molecular dynamics, and relaxations with a learned potential, and not DFT, 6 runs (239 to 256 atoms): 68 to 261 s each on one shared H100.", "r²SCAN+rVV10 single point, with a search for lower electronic states, 11 runs (202 to 256 atoms): 2,306 to 9,964 s each on 16 vCPUs (AMD EPYC, Intel Xeon).", "r²SCAN+rVV10 search for a saddle in the DFT code, with the learned potential PET-MAD choosing the steps, 4 runs (239 to 256 atoms): 564 to 1,071 s each on 16 vCPUs (AMD EPYC, Intel Xeon).", "r²SCAN+rVV10 held relaxation, with the learned potential PET-MAD choosing the steps, 2 runs (239 to 256 atoms): 781 to 1,681 s each on 16 vCPUs (AMD EPYC, Intel Xeon).", "rev-vdW-DF2 single point, with a search for lower electronic states, 11 runs (202 to 256 atoms): 1,139 to 4,773 s each on 16 vCPUs (AMD EPYC, Intel Xeon).", "optB88-vdW single point, with a search for lower electronic states, 11 runs (202 to 256 atoms): 1,314 to 4,482 s each on 16 vCPUs (AMD EPYC, Intel Xeon).", "rev-vdW-DF2 single point of a molecule in the DFT code, with a search for lower electronic states (37 atoms): 23 s on 16 vCPUs (AMD EPYC).", "optB88-vdW single point of a molecule in the DFT code, with a search for lower electronic states (37 atoms): 24 s on 16 vCPUs (AMD EPYC)."]}